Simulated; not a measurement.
{"formula": "Be3Mn4Si3O12S", "space_group": "P-43n", "property": "the elastic constants, and the bulk, shear and Young's moduli", "method": {"name": "small strains, starting from the crystal as relaxed in r²SCAN", "program": "our DFT code", "run_in": "r²SCAN", "as_run": ["Our DFT code strained the relaxed crystal, in r²SCAN."], "in_general": "The cell is strained slightly along each independent direction, its atoms are relaxed, and the elastic constants are read from the stresses, in the ground state's own method and magnetic order. The moduli are Hill's means for a dense polycrystal at 0 K. They say how a perfect crystal gives at first, and nothing of when it yields or breaks. Our DFT code, VASP or ABINIT gives the forces and stresses, and our own scripts fit the constants to them. Outside our DFT code they also relax the atoms, and they correct VASP's stress for its cutoff."}, "notes": ["Our DFT code strained the relaxed crystal, in r²SCAN."], "values": {"bulk_modulus_in_GPa": 122, "shear_modulus_in_GPa": 46, "Young's_modulus_in_GPa": 124}, "structure": {"cell": {"a": 8.259}, "sites": [["Be", "6c", 0.25, 0.5, 0], ["Mn", "8e", 0.1688, 0.1688, 0.1688], ["Si", "6d", 0.25, 0, 0.5], ["O", "24i", 0.0851, 0.3596, 0.6406], ["S", "2a", 0, 0, 0]], "relaxed_in": "r²SCAN", "starting_structure": "a calculated one from the Materials Project"}, "notes_on_the_results": {"notes": ["Elastic constants in GPa (atoms relaxed under strains of about 1%, averaged over magnetic domains): C₁₁ = 171, C₁₂ = 97.9, C₄₄ = 54.7.", "A polycrystal, by Hill's mean: bulk modulus 122 GPa, shear modulus 46.4 GPa, Young's modulus 124 GPa, Poisson's ratio 0.33."]}, "run_times": {"this_calculation": ["Our DFT code, r²SCAN relaxation in a fixed cell for the elastic constants, 5 runs (46 atoms, 36 k-points, spin-polarised): from 64 s (5 steps) to 2.3 min (4 steps) on 16 vCPUs, summing to 8.2 min."]}}